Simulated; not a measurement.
{"formula": "In2S3", "space_group": "I4_1/amd", "property": "point defect", "of": {"defect": "P on S's site", "site": ["S", "16h", 0, 0.0217, 0.4129]}, "method": {"name": "HSE06 supercell at one k-point, with the atoms held where r²SCAN left them after a search in PBEsol, and corrected for its size", "program": "VASP 6.6.1, with our DFT code for the band gap and the permittivities, and pydefect 0.10.1 for the correction", "known_error": "Only two deep acceptors' levels were checked, which were 0.06 and 0.13 eV deeper than measured."}, "notes": ["Each charge's spin was chosen at a k-point that splits degenerate levels, and in PBEsol unless another came close there, so a higher one may be the true one. Only the nearest neighbours are listed, so longer bonds may be left out.", "The remaining notes are on the crystal's structure and ground state.", "The gap in r²SCAN is typically 20 to 30% too narrow, by our tests."], "caution": "Some of these results are doubtful; see the notes after them.", "values": {"host_band_gap_eV": 1.87, "stable_charges": [1, 0, -1], "transition_levels": [{"charges": "+1/0", "above_valence_band_eV": 0.29, "below_conduction_band_eV": 1.57}, {"charges": "0/-1", "above_valence_band_eV": 0.53, "below_conduction_band_eV": 1.34}]}, "structure": {"origin_choice": 2, "cell": {"a": 7.678, "c": 32.653}, "sites": [["In", "8c", 0, 0, 0], ["In", "8e", 0, 0.25, 0.2045], ["In", "16h", 0, 0.018, 0.6679], ["S", "16h", 0, 0.0066, 0.7493], ["S", "16h", 0, 0.0118, 0.0778], ["S", "16h", 0, 0.0217, 0.4129]], "relaxed_in": "r²SCAN", "starting_structure": "a measured one from the Crystallography Open Database"}, "ground_state": {"method": "r²SCAN", "program": "our DFT code", "energy_above_hull_meV_per_atom": 0, "magnetic_order": "none"}, "notes_on_the_results": {"notes": ["Charges from +1 to −1 were calculated, in a supercell of 80 atoms whose images lie 10.9 Å apart. There, at one mean-value k-point, away from Γ, VASP relaxed eleven defect structures with PBEsol, and then, with r²SCAN, the best at each charge that the defect held. A relaxation stops, often at its first step in the second functional, once it is predicted to gain under 4 meV more in the first or 8 meV in the second, and that gain is counted. One that runs out of steps may have up to 50 meV left. The size correction (after Kumagai and Oba) uses a static permittivity of 12.2 to 12.8 by axis. Of three sites it is on the one that is lowest at a charge of −1, by 0.27 and 0.61 eV in PBEsol. Its other charges were started only there, and on another site its levels may differ.", "VASP then ran HSE06 on four of the defect's structures and on the perfect cell, with the atoms held. Those are the states that were stable in r²SCAN or might become so, and the hybrid hasn't tested any other charge. The valence-band top is the perfect cell's highest level, moved by r²SCAN's step from its k-point to the true top, and the gap of 1.9 eV is HSE06's by our DFT code.", "As the Fermi level rises through the gap, the defect's charge goes from +1 to 0, then −1. (+1/0) lies 0.29 eV above the valence-band top and 1.57 eV below the conduction-band bottom. (0/−1) lies 0.53 eV above the valence-band top and 1.34 eV below the conduction-band bottom.", "Counting from the valence-band top, the study from r²SCAN's energies, in the same gap, has (+1/0) at 0.36 eV; (0/−1) at 0.64 eV.", "At a charge of −1, it has 4 In at 2.48 to 2.58 Å, where S had 4 In at 2.49 to 2.71 Å. At a charge of 0, with one unpaired electron and 47% of the atoms' spin on one P, it has 4 In at 2.51 to 2.76 Å, where S had 4 In at 2.49 to 2.71 Å. At a charge of +1, with two unpaired electrons and 52% of the atoms' spin on one P, it has 4 In at 2.54 to 2.83 Å, where S had 4 In at 2.49 to 2.71 Å.", "In the study in r²SCAN, the last hole at a charge of +1 is bound hardly more deeply, if at all, than one that traps itself in the perfect crystal, which gains 0.33 eV with its self-interaction avoided. So it may belong or pass to the host, and that charge may not be stable."]}, "run_times": {"this_property": ["Our DFT code, r²SCAN single point (40 atoms, 9 k-points): 25 s on 4 vCPUs (Intel Xeon Platinum 8259CL).", "Our DFT code, HSE06 single point with band energies (40 atoms, 9 k-points, bands at 1 k-point): 75 s on 32 vCPUs (AMD EPYC).", "Our DFT code, r²SCAN single point with band energies (40 atoms, 25 k-points, bands at 4 k-points): 55 s on 4 vCPUs (Intel Xeon Platinum 8259CL).", "Our DFT code, r²SCAN DFPT Γ-point phonons, permittivity and Born charges with their ground state (40 atoms, 25 k-points, further k-points of its own for the field's response): 10 s on one H100 GPU.", "pydefect, finite-size charge corrections, 20 runs: 2 to 7 s each on 4 vCPUs (AMD EPYC), summing to 74 s.", "Its runs, timed or not, include those on the perfect crystal, and the semilocal search for the defect's structures."]}}